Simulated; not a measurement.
{"formula": "TiRuPt", "space_group": "Amm2", "property": "optical response and colour of a metal", "method": {"name": "r²SCAN", "program": "dft", "known_error": "In our tests on 21 metals, its reflectance near 633 nm missed the measured one by 4 percentage points in the median, but by 19 to 28 in copper, TiN and AuAl₂, and in an earlier test by 38 in VN."}, "notes": ["The spectrum is that of independent particles, without local fields or spin–orbit coupling. The free electrons' damping isn't calculated, but taken as 0.1 eV. The transitions between bands are smeared by 0.1 eV, and their lifetimes, which would smooth peaks and dips, are left out.", "A reflectance is a flat surface's at normal incidence, and the colour is that of its mirror reflection in daylight. They and ε are means over polarisations. The film is free-standing and has that mean ε, and the sunlight is AM1.5G. The sphere is far smaller than the wavelength, and a value for a range is a mean over photon energy.", "The lowest plasmon is taken as the first energy at which ε₁ rises through zero with an ε₂ under 2, or under 5 if that zero is sharp. The strongest peak of energy loss can lie far higher. Over 8 eV ε₁ often grazes zero, so the plasmon can be many eV wide, and another zero could have counted. Its energy hasn't been tested against measurement."], "values": {"unscreened_plasma_energy_of_free_electrons_eV": 4.44, "least_unscreened_plasma_energy_over_polarisations_eV": 3.21, "polarisation_of_plasmon_and_onset": "along b", "lowest_plasmon_eV": 12.26, "interband_onset_eV": null, "reflectance_percent": {"450 nm": 63, "550 nm": 63, "633 nm": 61, "650 nm": 61}, "permittivity_at_633_nm": {"ε1": 9.9, "ε2": 39}, "interband_ε2": {"0.5 eV": 64, "0.75 eV": 39, "1 eV": 37, "1.25 eV": 37, "1.5 eV": 36, "2 eV": 39, "3 eV": 29, "5 eV": 9.1}, "colour_CIELAB": {"L*": 83, "a*": 0, "b*": 0, "C*": 0}, "sunlight_absorbed_by_an_opaque_piece_percent": 37, "daylight_through_a_10_nm_film_percent": 10, "width_of_hyperbolic_range_eV": 0.0, "absorption_of_a_small_sphere_in_water_um2_per_um3": {"400 to 700 nm": 7.5, "700 to 1350 nm": 3.4}, "mean_interband_ε2_from_800_to_2500_nm": 40}, "structure": {"cell": {"a": 3.725, "b": 3.958, "c": 11.933}, "sites": [["Ti", "2a", 0, 0, 0], ["Ti", "2a", 0, 0, 0.3086], ["Ru", "2b", 0.5, 0, 0.1549], ["Ru", "2b", 0.5, 0, 0.4902], ["Pt", "2a", 0, 0, 0.6544], ["Pt", "2b", 0.5, 0, 0.8239]], "relaxed_in": "r²SCAN", "starting_structure": "a calculated one from the Alexandria database"}, "ground_state": {"method": "r²SCAN", "program": "dft", "energy_above_hull_meV_per_atom": 74, "magnetic_order": "none"}, "notes_on_the_results": {"notes": ["The free electrons' plasma energy is 4.44 eV (4.4 along a, 5.4 along b and 3.2 along c). The plasmon is given for light polarised along b, where the crystal conducts best. That polarisation's ε₁ first rises through zero at 1.21 eV, but with an ε₂ of 30 that is too damped to count as a plasmon. The lowest zero that is sharp, or has little loss, is the plasmon at 12.26 eV.", "For light polarised along b, the ε₂ of the transitions between bands is already over 1 at 0.3 eV, the lowest energy that is looked at, so no onset is given. A clear window, in which it stays under 1 just above the plasmon, is looked for only where the plasmon lies under 5 eV.", "At 633 nm, depending on the polarisation, it reflects 59% along a, 59% along b and 65% along c, a contrast of 7 points by the unrounded values.", "The absorption of a small sphere of it in water has no strong, clear peak between 0.5 and 5 eV, but rises to 51 μm² per μm³ by 5 eV. The sphere's plasmon needs ε₁ near −3.5 and a small ε₂.", "From 0.58 eV to 1.21 eV, ε₁ is negative for one polarisation and positive for another, and that is the widest of several such stretches. But to count as hyperbolic it has to be larger in size than ε₂ in both, and no such range is 0.05 eV wide. Within that stretch it comes nearest at 0.86 eV, where ε is 3.7 + 37i along a, −25 + 38i along b and 27 + 42i along c."]}, "run_times": {"this_property": ["r²SCAN single point with independent-particle optics (6 atoms, 648 k-points, 106 bands, k·p interpolation between the k-points): 2.8 min on 4 vCPUs (Intel Xeon)."]}}